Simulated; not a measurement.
{"material": "amorphous Zn₅₆Ga₂₉Zr₁₅ oxide", "nominal_atomic_percent": {"Ga": 12.64, "O": 56.43, "Zn": 24.4, "Zr": 6.54}, "how_its_cells_were_made": "The learned potential PET-MAD-S 1.6 cooled 6 melts of about 101 atoms (starting temperature 2900 to 3400 K) at 65 to 74 K/ps, with its pressure corrected to DFT's, to 45% of their starting temperature, and then to 300 K in a few ps. VASP, in r²SCAN+rVV10 without spin, then relaxed each glass's atoms and volume at 0 K. Springs kept the hot anions from pairing. So fast a quench leaves more disorder than a real glass has, and the composition may really crystallise or unmix.", "cell": "Number 5 of 6. One cell's values scatter about the glass's.", "atoms_in_the_cell": {"Ga": 14, "O": 58, "Zn": 25, "Zr": 6}, "structure": {"method": "A learned potential's quench, last relaxed in r²SCAN+rVV10 by our DFT code.", "cubic_cell_side_angstrom": 10.75, "positions_angstrom": {"Ga": [[4.11, 0.49, 5.86], [7.84, 2.85, 3.34], [9.43, 7.9, 5.24], [6.58, 8.76, 1.69], [9.65, 5.11, 9.58], [0.59, 1.36, 0.92], [8.17, 0.6, 0.66], [4.37, 0.67, 2.66], [7.31, 3.33, 0.14], [5.48, 5.72, 0.65], [2.49, 3.21, 6.09], [1.73, 1.48, 3.55], [0.72, 6.41, 0.66], [5.5, 3.43, 5.91]], "O": [[7.99, 2.3, 1.54], [4.92, 7.96, 6.02], [8.55, 10.22, 2.45], [4.1, 4.72, 1.48], [10.36, 8.45, 3.72], [8.25, 9.36, 5.67], [0.44, 2.36, 2.42], [2.28, 7.05, 5.52], [3.14, 4.15, 9.59], [7.9, 6.64, 5.16], [7.03, 7.71, 8.0], [9.15, 9.33, 9.08], [5.55, 3.31, 10.29], [1.76, 2.02, 7.57], [4.81, 6.34, 3.61], [8.51, 1.51, 4.41], [1.74, 2.2, 10.53], [7.85, 7.42, 2.23], [9.09, 4.32, 3.39], [0.53, 0.43, 4.73], [5.53, 7.59, 0.74], [6.87, 4.77, 1.35], [6.03, 9.0, 3.45], [10.73, 8.58, 6.62], [1.7, 4.62, 7.12], [1.23, 2.93, 4.75], [2.39, 7.32, 8.22], [9.79, 6.14, 8.01], [6.06, 1.02, 3.13], [7.85, 4.42, 9.4], [2.89, 10.24, 6.86], [3.75, 4.16, 4.97], [1.27, 10.72, 2.08], [3.35, 2.16, 2.21], [0.25, 8.29, 0.82], [10.52, 6.29, 5.27], [9.95, 0.5, 0.17], [4.07, 10.17, 1.33], [5.0, 9.37, 8.69], [6.36, 3.6, 4.25], [7.58, 1.64, 9.77], [6.81, 10.09, 0.45], [1.16, 5.74, 2.44], [5.87, 10.74, 5.86], [9.57, 1.03, 7.25], [4.15, 1.22, 9.67], [9.63, 5.89, 0.51], [2.71, 8.23, 2.98], [3.3, 0.42, 4.18], [4.14, 2.22, 6.47], [5.08, 5.98, 9.6], [1.87, 10.02, 10.0], [10.12, 3.29, 9.27], [5.41, 5.12, 6.78], [9.23, 3.54, 6.41], [0.89, 5.44, 9.78], [6.59, 2.79, 7.4], [2.57, 7.12, 0.49]], "Zn": [[9.05, 5.01, 5.28], [6.27, 9.28, 7.03], [6.5, 6.65, 6.5], [9.47, 8.38, 1.94], [10.34, 10.41, 3.26], [6.01, 4.62, 8.59], [8.5, 5.56, 2.0], [2.53, 0.54, 8.66], [10.73, 9.66, 10.0], [5.78, 7.8, 9.51], [3.05, 6.13, 9.57], [8.85, 7.62, 8.54], [5.04, 10.37, 10.36], [3.63, 8.51, 7.48], [1.22, 9.9, 5.96], [4.77, 4.25, 3.28], [3.17, 6.35, 2.27], [3.91, 6.02, 5.57], [1.15, 7.19, 3.91], [4.23, 8.33, 4.17], [5.74, 1.82, 8.82], [9.32, 9.95, 7.27], [6.63, 6.98, 3.75], [0.37, 4.12, 3.2], [10.19, 1.96, 5.53]], "Zr": [[0.96, 6.53, 7.04], [2.3, 9.15, 1.1], [8.62, 2.56, 8.03], [1.36, 3.49, 8.9], [3.68, 2.89, 0.27], [7.27, 10.64, 4.25]]}}, "density": {"method": "The volume that VASP's r²SCAN+rVV10 gave after the learned potential's quench.", "known_error": "It was 4% from the measured density (root mean square) in 45 oxide glasses and dense films.", "g_per_cm3": 5.46}, "thermal_conductivity": {"method": "Calculated by the harmonic theory of Allen and Feldman, in r²SCAN+rVV10 without spin, by our plane-wave PAW DFT code. That relaxed the cell's atoms again at its volume, to 0.003 eV/Å, and found its force constants by perturbation theory, at 500 eV and Γ. They were interpolated to 4×4×4 wavevectors, with the long-ranged forces of the Born charges. A mode's diffusivity sums its couplings to the others by the heat flux, and we gave that sum's delta function a Gaussian's standard deviation of 0.98 meV, which is four spacings of the lower half of the modes. The modes have Bose–Einstein statistics, and the structure is frozen at every temperature. Anharmonicity, the long free paths of sound waves, any electrons' heat and a film's interfaces are left out.", "known_error": "It usually reads low, and it failed its check on films. For about 55 bulk oxide glasses at room temperature, it gave a median 0.8 of the measured value, and 0.65 to 1.1 for eight in ten. About a quarter of those were measured as diffusivities, which we multiplied by our own heat capacities. For 19 oxide and nitride films the median was 0.8 too, but that range was 0.5 to 1.6, and it predicted the changes between one laboratory's films no better than assuming none. In–Zn and In–Ga–Zn oxides read 0.45 to 0.75, and no oxide of Hf or Zr could be checked. Other temperatures are nearly unchecked, and the cold values can be much lower still, as Si₃N₄'s was at 100 K.", "at_300_k_w_per_m_k": 0.839, "along_x_y_and_z_at_300_k_w_per_m_k": [0.88, 0.839, 0.798], "by_temperature_w_per_m_k": {"100 K": 0.465, "150 K": 0.617, "200 K": 0.72, "250 K": 0.79, "300 K": 0.839, "400 K": 0.898, "500 K": 0.93, "600 K": 0.949}}, "dielectric_response": {"method": "Perturbation theory in r²SCAN+rVV10 by our DFT code, on a shifted 2×2×2 mesh, with the ions' part from the harmonic modes at Γ. One soft mode can dominate that part in a cell.", "known_error": "These weren't themselves checked against measurements. In 356 oxide cells both constants were a median 2% above those of a method in VASP, whose static constant erred by about 25% against measured oxides. That one was 1.6 to 1.8 times too high for five of nine films with much La or Zr, and only 0.4 to 0.6 of the four highest measured constants, those of Nb₂O₅, SrTa₂O₆, LaLuO₃ and a bismuth borate.", "electronic_dielectric_constant": 4.0, "static_dielectric_constant": 14.4, "mean_born_charges_e": {"Ga": 2.99, "O": -2.15, "Zn": 2.12, "Zr": 4.99}}, "run_times": ["r²SCAN+rVV10 relaxation, perturbation theory with a field and Allen–Feldman sums in our DFT code (103 atoms): 584 s on 16 vCPUs (AMD EPYC)."]}